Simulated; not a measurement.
{"series": "ZnO with n Ti on cation sites and n cation vacancies, in a cell of 48 formula units, stress-free", "what_changes": "the number n", "about": "These values are gathered from the members' own records, and the series may have further members that aren't given here. A pair of members is compared in the methods that have both. The methods disagree on it if two put it in opposite orders, each by more than any stated margin, and it's otherwise too close to tell if one is within that margin. Signs are counted likewise. A percentage is null where the mean size is within the margin. Agreement between methods doesn't show that they're right.", "quantities": [{"quantity": "the rock salt phase's energy over the wurtzite phase's, in meV per formula unit", "methods_and_checks": ["DFT, from structures that the learned potential PET-MAD proposed. Each semilocal functional has its own relaxations, and any other method is a single point on those of r²SCAN+rVV10. Rock salt's cations are always quasi-random. The nearest checks against measurements follow, for r²SCAN+rVV10. The dopant's share past which rock salt is lower than wurtzite, against where it first appears in films: 33% off on 4 values (mark 25%). This missed our marks. It's 49% against 35 to 40% in AlScN, 37% against 58% in ZnMgO, and 19% against 30% in AlCrN."], "members": [{"member": "n = 0 (Zn48O48)", "r²SCAN+rVV10": 151.7, "r²SCAN": 205.9, "PBEsol": 224.2, "LDA": 216.7, "HSE06": 263.4, "RPA@r²SCAN": 161.8}, {"member": "n = 1 (Zn46TiO48)", "r²SCAN+rVV10": 113.9, "r²SCAN": 167.5, "PBEsol": 186.1, "LDA": 174.5, "HSE06": 222.9}, {"member": "n = 2 (Zn44Ti2O48)", "r²SCAN+rVV10": 90.8, "r²SCAN": 144.5, "PBEsol": 162.5, "LDA": 146.3, "HSE06": 201.7}], "agreement": {"margin": 2.0, "all methods": {"on_each_member's_sign": {"agree": 3, "disagree": 0}, "on_each_pair's_order": {"agree": 3, "disagree": 0}}, "r²SCAN against r²SCAN+rVV10": {"on_each_member's_sign": {"agree": 3, "disagree": 0}, "on_each_pair's_order": {"agree": 3, "disagree": 0}, "mean_difference": 53.8, "mean_absolute_difference_as_percent_of_the_mean_size": 45.3, "mean_absolute_difference_in_changes_between_members_as_percent_of_their_mean_size": 1.0}, "PBEsol against r²SCAN+rVV10": {"on_each_member's_sign": {"agree": 3, "disagree": 0}, "on_each_pair's_order": {"agree": 3, "disagree": 0}, "mean_difference": 72.1, "mean_absolute_difference_as_percent_of_the_mean_size": 60.7, "mean_absolute_difference_in_changes_between_members_as_percent_of_their_mean_size": 1.3}, "LDA against r²SCAN+rVV10": {"on_each_member's_sign": {"agree": 3, "disagree": 0}, "on_each_pair's_order": {"agree": 3, "disagree": 0}, "mean_difference": 60.4, "mean_absolute_difference_as_percent_of_the_mean_size": 50.8, "mean_absolute_difference_in_changes_between_members_as_percent_of_their_mean_size": 15.6}, "HSE06 against r²SCAN+rVV10": {"on_each_member's_sign": {"agree": 3, "disagree": 0}, "on_each_pair's_order": {"agree": 3, "disagree": 0}, "mean_difference": 111.0, "mean_absolute_difference_as_percent_of_the_mean_size": 93.0, "mean_absolute_difference_in_changes_between_members_as_percent_of_their_mean_size": 4.4}}}, {"quantity": "the wurtzite phase's gap, in eV", "methods_and_checks": ["DFT, from structures that the learned potential PET-MAD proposed. Each semilocal functional has its own relaxations, and any other method is a single point on those of r²SCAN+rVV10. The gap counts a defect's level. The nearest checks against measurements follow. The HSE06 gap, against AlScN, AlBN, AlYN and ZnMgO films: 12% off on 13 values (mark 10%); the changes are 39% off; 7 of 8 go the right way. This missed our marks."], "members": [{"member": "n = 0 (Zn48O48)", "r²SCAN+rVV10": 1.21, "r²SCAN": 1.26, "PBEsol": 0.72, "LDA": 0.81, "HSE06": 2.57, "G₀W₀@r²SCAN": 3.09}, {"member": "n = 1 (Zn46TiO48)", "r²SCAN+rVV10": 1.2, "r²SCAN": 1.23, "PBEsol": 0.71, "LDA": 0.8, "HSE06": 2.49}, {"member": "n = 2 (Zn44Ti2O48)", "r²SCAN+rVV10": 1.24, "r²SCAN": 1.26, "PBEsol": 0.75, "LDA": 0.84, "HSE06": 2.53}], "agreement": {"margin": 0.03, "all methods": {"on_each_member's_sign": {"agree": 3, "disagree": 0}, "on_each_pair's_order": {"agree": 0, "disagree": 0, "too_close_to_tell": 3}}, "r²SCAN against r²SCAN+rVV10": {"on_each_member's_sign": {"agree": 3, "disagree": 0}, "on_each_pair's_order": {"agree": 0, "disagree": 0, "too_close_to_tell": 3}, "mean_difference": 0.0333, "mean_absolute_difference_as_percent_of_the_mean_size": 2.7, "mean_absolute_difference_in_changes_between_members_as_percent_of_their_mean_size": null}, "PBEsol against r²SCAN+rVV10": {"on_each_member's_sign": {"agree": 3, "disagree": 0}, "on_each_pair's_order": {"agree": 1, "disagree": 0, "too_close_to_tell": 2}, "mean_difference": -0.49, "mean_absolute_difference_as_percent_of_the_mean_size": 40.3, "mean_absolute_difference_in_changes_between_members_as_percent_of_their_mean_size": null}, "LDA against r²SCAN+rVV10": {"on_each_member's_sign": {"agree": 3, "disagree": 0}, "on_each_pair's_order": {"agree": 1, "disagree": 0, "too_close_to_tell": 2}, "mean_difference": -0.4, "mean_absolute_difference_as_percent_of_the_mean_size": 32.9, "mean_absolute_difference_in_changes_between_members_as_percent_of_their_mean_size": null}, "HSE06 against r²SCAN+rVV10": {"on_each_member's_sign": {"agree": 3, "disagree": 0}, "on_each_pair's_order": {"agree": 1, "disagree": 0, "too_close_to_tell": 2}, "mean_difference": 1.31, "mean_absolute_difference_as_percent_of_the_mean_size": 107.9, "mean_absolute_difference_in_changes_between_members_as_percent_of_their_mean_size": null}}}, {"quantity": "the barrier to uniform reversal by the layered hexagonal structure, in meV per formula unit", "methods_and_checks": ["DFT, from structures that the learned potential PET-MAD proposed. Each semilocal functional has its own relaxations, and any other method is a single point on those of r²SCAN+rVV10. A barrier is its top over the starting state, so it leaves out the larger climb from any lower structure on the way. Barriers have no measured values. The nearest checks against measurements follow, for r²SCAN+rVV10. The steepest slope of a uniform reversal's energy against its polarisation, in stress-free cells, against alloy films' coercive fields: 4.0 times as large on 9 values (mark 50%). This missed our marks. In clamped AlScN it's 6 times. Films switch by nuclei and moving walls. That slope's relative changes, against those of coercive fields: the changes are 39% off; 12 of 14 go the right way. This met our marks."], "members": [{"member": "n = 0 (Zn48O48)", "r²SCAN+rVV10": 107.6, "r²SCAN": 118.8, "PBEsol": 121.7, "LDA": 124.4, "HSE06": 131.2, "RPA@r²SCAN": 106.7}, {"member": "n = 1 (Zn46TiO48)", "r²SCAN+rVV10": 88.2, "r²SCAN": 99.4, "PBEsol": 102.5, "LDA": 103.1, "HSE06": 111.2}, {"member": "n = 2 (Zn44Ti2O48)", "r²SCAN+rVV10": 68.1, "r²SCAN": 79.4, "PBEsol": 83.2, "LDA": 81.5, "HSE06": 91.2}], "agreement": {"margin": 2.0, "all methods": {"on_each_member's_sign": {"agree": 3, "disagree": 0}, "on_each_pair's_order": {"agree": 3, "disagree": 0}}, "r²SCAN against r²SCAN+rVV10": {"on_each_member's_sign": {"agree": 3, "disagree": 0}, "on_each_pair's_order": {"agree": 3, "disagree": 0}, "mean_difference": 11.2, "mean_absolute_difference_as_percent_of_the_mean_size": 12.8, "mean_absolute_difference_in_changes_between_members_as_percent_of_their_mean_size": 0.3}, "PBEsol against r²SCAN+rVV10": {"on_each_member's_sign": {"agree": 3, "disagree": 0}, "on_each_pair's_order": {"agree": 3, "disagree": 0}, "mean_difference": 14.5, "mean_absolute_difference_as_percent_of_the_mean_size": 16.5, "mean_absolute_difference_in_changes_between_members_as_percent_of_their_mean_size": 2.5}, "LDA against r²SCAN+rVV10": {"on_each_member's_sign": {"agree": 3, "disagree": 0}, "on_each_pair's_order": {"agree": 3, "disagree": 0}, "mean_difference": 15.0, "mean_absolute_difference_as_percent_of_the_mean_size": 17.1, "mean_absolute_difference_in_changes_between_members_as_percent_of_their_mean_size": 8.6}, "HSE06 against r²SCAN+rVV10": {"on_each_member's_sign": {"agree": 3, "disagree": 0}, "on_each_pair's_order": {"agree": 3, "disagree": 0}, "mean_difference": 23.2, "mean_absolute_difference_as_percent_of_the_mean_size": 26.4, "mean_absolute_difference_in_changes_between_members_as_percent_of_their_mean_size": 1.5}}}, {"quantity": "the barrier on the lowest free path found, in meV per formula unit", "methods_and_checks": ["DFT, from structures that the learned potential PET-MAD proposed. Each semilocal functional has its own relaxations, and any other method is a single point on those of r²SCAN+rVV10. A barrier is its top over the starting state, so it leaves out the larger climb from any lower structure on the way. On a free path the rows of atoms needn't reverse in step, so its barrier depends on the cell's size. The main method is r²SCAN+rVV10. The other methods have only the saddle that is highest in the main one. Barriers have no measured values. The nearest checks against measurements follow, for r²SCAN+rVV10. The steepest slope of a uniform reversal's energy against its polarisation, in stress-free cells, against alloy films' coercive fields: 4.0 times as large on 9 values (mark 50%). This missed our marks. In clamped AlScN it's 6 times. Films switch by nuclei and moving walls. That slope's relative changes, against those of coercive fields: the changes are 39% off; 12 of 14 go the right way. This met our marks."], "members": [{"member": "n = 0 (Zn48O48)", "r²SCAN+rVV10": 66.9, "r²SCAN": 61.9, "PBEsol": 59.8, "LDA": 67.2, "HSE06": 55.7}, {"member": "n = 1 (Zn46TiO48)", "r²SCAN+rVV10": 57.5, "r²SCAN": 52.9, "PBEsol": 50.7, "LDA": 57.4, "HSE06": 47.1}, {"member": "n = 2 (Zn44Ti2O48)", "r²SCAN+rVV10": 45.4, "r²SCAN": 40.5, "PBEsol": 39.4, "LDA": 45.5, "HSE06": 34.2}], "agreement": {"margin": 2.0, "all methods": {"on_each_member's_sign": {"agree": 3, "disagree": 0}, "on_each_pair's_order": {"agree": 3, "disagree": 0}}, "r²SCAN against r²SCAN+rVV10": {"on_each_member's_sign": {"agree": 3, "disagree": 0}, "on_each_pair's_order": {"agree": 3, "disagree": 0}, "mean_difference": -4.83, "mean_absolute_difference_as_percent_of_the_mean_size": 8.5, "mean_absolute_difference_in_changes_between_members_as_percent_of_their_mean_size": 1.9}, "PBEsol against r²SCAN+rVV10": {"on_each_member's_sign": {"agree": 3, "disagree": 0}, "on_each_pair's_order": {"agree": 3, "disagree": 0}, "mean_difference": -6.63, "mean_absolute_difference_as_percent_of_the_mean_size": 11.7, "mean_absolute_difference_in_changes_between_members_as_percent_of_their_mean_size": 5.1}, "LDA against r²SCAN+rVV10": {"on_each_member's_sign": {"agree": 3, "disagree": 0}, "on_each_pair's_order": {"agree": 3, "disagree": 0}, "mean_difference": 0.1, "mean_absolute_difference_as_percent_of_the_mean_size": 0.3, "mean_absolute_difference_in_changes_between_members_as_percent_of_their_mean_size": 1.9}, "HSE06 against r²SCAN+rVV10": {"on_each_member's_sign": {"agree": 3, "disagree": 0}, "on_each_pair's_order": {"agree": 3, "disagree": 0}, "mean_difference": -10.9, "mean_absolute_difference_as_percent_of_the_mean_size": 19.3, "mean_absolute_difference_in_changes_between_members_as_percent_of_their_mean_size": 3.7}}}, {"quantity": "the polarisation that reverses by the layered hexagonal structure, in μC/cm²", "methods_and_checks": ["DFT, from structures that the learned potential PET-MAD proposed. Each semilocal functional has its own relaxations, and any other method is a single point on those of r²SCAN+rVV10. The nearest checks against measurements follow, for r²SCAN+rVV10. The polarisation, against the remanent one of AlScN, AlBN, AlYN, AlGdN, GaScN and ZnMgO films: 7% off on 15 values (mark 10%); the changes are 37% off; 6 of 6 go the right way. This met our marks."], "members": [{"member": "n = 0 (Zn48O48)", "r²SCAN+rVV10": 85.4, "r²SCAN": 84.9, "PBEsol": 85.6, "LDA": 88.3}, {"member": "n = 1 (Zn46TiO48)", "r²SCAN+rVV10": 84.8, "r²SCAN": 84.3, "PBEsol": 85.1, "LDA": 87.7}, {"member": "n = 2 (Zn44Ti2O48)", "r²SCAN+rVV10": 84.0, "r²SCAN": 83.5, "PBEsol": 84.4, "LDA": 86.9}], "agreement": {"margin": 0.3, "all methods": {"on_each_member's_sign": {"agree": 3, "disagree": 0}, "on_each_pair's_order": {"agree": 3, "disagree": 0}}, "r²SCAN against r²SCAN+rVV10": {"on_each_member's_sign": {"agree": 3, "disagree": 0}, "on_each_pair's_order": {"agree": 3, "disagree": 0}, "mean_difference": -0.5, "mean_absolute_difference_as_percent_of_the_mean_size": 0.6, "mean_absolute_difference_in_changes_between_members_as_percent_of_their_mean_size": 0.0}, "PBEsol against r²SCAN+rVV10": {"on_each_member's_sign": {"agree": 3, "disagree": 0}, "on_each_pair's_order": {"agree": 3, "disagree": 0}, "mean_difference": 0.3, "mean_absolute_difference_as_percent_of_the_mean_size": 0.4, "mean_absolute_difference_in_changes_between_members_as_percent_of_their_mean_size": 14.3}, "LDA against r²SCAN+rVV10": {"on_each_member's_sign": {"agree": 3, "disagree": 0}, "on_each_pair's_order": {"agree": 3, "disagree": 0}, "mean_difference": 2.9, "mean_absolute_difference_as_percent_of_the_mean_size": 3.4, "mean_absolute_difference_in_changes_between_members_as_percent_of_their_mean_size": 0.0}}}]}